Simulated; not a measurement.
{"formula": "Sr3LaMn2W2O12", "space_group": "P2_1", "property": "altermagnetism and spin splitting", "method": {"name": "r²SCAN+U (U = 1.7 eV on Mn and 3 eV on W)", "program": "dft", "known_error": "Its classing of a given order agreed with a second analysis for all 137 antiferromagnets in our tests, and r²SCAN overstated the largest splitting by 40% in the one metal that we set against photoemission (Yang et al., arXiv:2405.12575)."}, "notes": ["These values belong to the calculated collinear order, which may well not be the real one, and another order would have others.", "The remaining notes are on the crystal's structure and ground state.", "The gap in r²SCAN+U may be too narrow, but a U on Mo or W can also open a gap in a crystal that is really a metal.", "The magnetic orders were compared without spin–orbit coupling, which is strong on W, and can change which is lowest.", "r²SCAN+U can choose the wrong magnetic order, or give one to a crystal that really has none."], "caution": "The crystal's structure or ground state is in some doubt; see the notes after the results.", "values": {"is_altermagnet": true, "largest_spin_moment_within_a_sphere_μB": 4.16, "wave_type": "d", "mean_splitting_in_the_top_1_eV_of_filled_states_eV": 0.02, "mean_splitting_in_the_bottom_1_eV_of_empty_states_eV": 0.01, "largest_splitting_in_those_filled_states_eV": 0.087, "is_clearly_below_other_sorts_of_order": false, "best_other_order_less_best_altermagnet_meV_per_magnetic_atom": 0.5}, "structure": {"cell": {"a": 5.693, "b": 5.766, "c": 15.946, "beta": 90.25}, "sites": [["Sr", "2a", 0.236, 0.0077, 0.0002], ["Sr", "2a", 0.2441, 1, 0.4992], ["Sr", "2a", 0.2599, 0.9344, 0.7549], ["La", "2a", 0.2578, 0.9287, 0.2428], ["Mn", "2a", 0.2477, 0.4647, 0.3744], ["Mn", "2a", 0.254, 0.4716, 0.8772], ["W", "2a", 0.2458, 0.4702, 0.124], ["W", "2a", 0.2494, 0.4671, 0.6243], ["O", "2a", -0.013, 0.264, 0.6065], ["O", "2a", 0.0322, 0.7669, 0.8899], ["O", "2a", 0.0464, 0.7537, 0.1088], ["O", "2a", 0.0547, 0.7335, 0.6039], ["O", "2a", 0.1694, 0.4844, 0.7407], ["O", "2a", 0.178, 0.4912, 0.2452], ["O", "2a", 0.3207, 0.4501, 0.5066], ["O", "2a", 0.3277, 0.4582, 0.01], ["O", "2a", 0.4439, 0.186, 0.15], ["O", "2a", 0.4548, 0.2055, 0.6457], ["O", "2a", 0.478, 0.1631, 0.3553], ["O", "2a", 0.4834, 0.1882, 0.8511]], "relaxed_in": "r²SCAN+U (U = 1.7 eV on Mn and 3 eV on W)", "starting_structure": "a calculated one from the Materials Project"}, "ground_state": {"method": "r²SCAN+U", "program": "dft", "energy_above_hull_meV_per_atom": 18, "magnetic_order": "antiferromagnetic"}, "notes_on_the_results": {"notes": ["In the calculated order, spins are parallel out to 3.99 Å, and opposed in all of the Mn2–W1 pairs at 4.05 Å and in all of the Mn2–Mn2 pairs at 5.60 Å. An element's sites are numbered as they come in the structure. The real crystal's pattern can be another.", "It is an altermagnet, of d-wave type. No translation or inversion takes one spin's atoms to the other's, but a twofold screw rotation does. So the two spins' bands are split, with a sign that changes across two surfaces through Γ. Of the orders that were searched, the best that isn't an altermagnet lies within 1 meV per magnetic atom of it, which is too close to rank. That compares the best order of each sort on the structure and k-points of the search's rougher runs, and so leaves out what each gains by relaxing. An order that alternates from cell to cell is no altermagnet. For each of the 7 distinct ways to double the cell, the one that is most like this order was also run, with no atom moved from this order's own relaxed structure. The lowest of those, which alternates across the (001) planes, lies within 1 meV per magnetic atom of it, which is too close to rank. The energy that is given for the best other order counts the lowest of the doubled cells too.", "The splittings leave out spin–orbit coupling, and are between each band and the same band of the other spin at its k-point. A mean splitting is over a mesh of 251 k-points that is skewed to keep off the planes where symmetry allows no splitting. The largest splitting found in the top 1 eV of the filled states is 0.087 eV, between −0.97 and −0.88 eV from the valence top, at a point near k = (0.25, 0.16, 0.05). Bands are paired in order of energy, which understates a splitting where they cross. Here k is in the reciprocal axes of the conventional cell. Spin–orbit coupling can quench or turn the moments of W, so the real order is unsure.", "The remaining notes are on the crystal's structure and ground state.", "Another structure of this formula, one from the Materials Project in space group P1, lies 6 meV per atom below the crystal.", "The lowest calculated mixture of competing phases rests on the fitted energy of W, with which that metal's compounds are usually off by 0.1 eV for each of its atoms, and seldom by over 0.3. Alloys and other metal-rich compounds of W are left out in r²SCAN+U, and one of them might lower the mixture."]}, "run_times": {"this_property": ["r²SCAN+U single point with band energies (40 atoms, 80 k-points, bands at 125 k-points, spin-polarised): 5.2 min on 16 vCPUs (Intel Xeon).", "r²SCAN+U single point, 8 runs (spin-polarised): from 74 s to 5.1 min (both of those: 80 atoms, 32 k-points) on 16 vCPUs, summing to 25 min.", "Together these used 8.1 vCPU-hours."]}}